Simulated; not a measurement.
{"formula": "Cr2CoNi9", "space_group": "P4/mmm", "property": "magnetocrystalline anisotropy and orbital moments", "method": {"name": "r²SCAN with spin–orbit coupling, in the projected form, by second variation, summed by tetrahedra", "program": "dft", "known_error": "On 20 ferromagnetic metals in our tests, given their measured structures and orders, it had the measured easy direction for 16 and the anisotropy constant within a factor of two for 10, but another order can reverse its sign. r²SCAN has no unique form for spins that can tilt. On 60 random magnets with small cells, in the DFT code but with smearing, older PAW data and coarser k-meshes, the spin–orbit part in its multicollinear form, which we trust less, differed from the projected form's by a median of 21%, and had the other sign for 6. In the projected form, second variation came within 10% of self-consistent runs for 56 of the 58 of those that had both."}, "notes": ["The anisotropy is for 0 K, and includes the dipolar energy. We haven't tested the orbital moments against measurements.", "An element's sites are numbered as they come in the structure.", "The remaining notes are on the crystal's structure and ground state.", "r²SCAN puts the magnetic metals Cr, Fe and Co too low in energy beside many of their compounds, so one that has been made can seem unstable, most of all where that element is among its competing phases.", "r²SCAN can give a metal moments that are too large, or that the real one lacks, and can choose the wrong order."], "values": {"anisotropy_constant_MJ_per_m3": -0.25, "anisotropy_energy_meV_per_magnetic_atom": -0.025, "easy_plane_at_right_angles_to": "c", "direction_is_clear_of_the_k_point_error": true, "field_that_turns_it_out_of_the_plane_T": 0.55, "spin_magnetisation_T": 1.12, "orbital_moments_μB": {"spins along c": {"Cr": 0.01, "Co": 0.074, "Ni1": 0.054, "Ni2": 0.016, "Ni3": 0.014, "Ni4": 0.038}, "spins along a": {"Cr": 0.011, "Co": 0.079, "Ni1": 0.044, "Ni2": 0.009, "Ni3": 0.018, "Ni4": 0.036}}}, "structure": {"cell": {"a": 3.524, "c": 10.582}, "sites": [["Cr", "2g", 0, 0, 0.3338], ["Co", "1a", 0, 0, 0], ["Ni", "1c", 0.5, 0.5, 0], ["Ni", "2e", 0, 0.5, 0.5], ["Ni", "2h", 0.5, 0.5, 0.3308], ["Ni", "4i", 0, 0.5, 0.1617]], "relaxed_in": "r²SCAN", "starting_structure": "a calculated one from the Alexandria database"}, "ground_state": {"method": "r²SCAN", "program": "dft", "energy_above_hull_meV_per_atom": 32, "magnetic_order": "ferromagnetic"}, "notes_on_the_results": {"notes": ["Spin–orbit coupling is added to the collinear state by second variation. In r²SCAN the spin moments within atomic spheres are Cr 2.65, Co 2.16, Ni1 0.75, Ni2 0.44, Ni3 0.51, Ni4 0.70 μB. The magnetic atoms are taken to be those of Cr, Co, Ni1 and Ni4.", "The spins lie in the plane at right angles to c. Along c they cost 0.0252 meV per magnetic atom more, so K = −0.245 MJ/m³, to within about 0.098 from the k-points and how they are summed.", "In meV per magnetic atom, the energy along a less that along c is made of −0.0051 from spin–orbit coupling in second variation with smearing, −0.0202 from removing the smearing and +0.0001 from the dipolar fields between the atoms (without a sample's shape). Half the change in each element's spin–orbit energy is Cr +0.0016, Co −0.0070, Ni +0.0011. That splits what two elements cause together equally between them, and would add up to the first part if second order were exact. The shares leave out what removing the smearing adds, so they are at best a rough guide to which element causes the anisotropy.", "Orbital moments are means over a site's atoms, projected on orthogonalised (Löwdin) atomic orbitals, in second variation, and positive where parallel to the atom's spin.", "As a magnet it has no easy axis, and so no magnetic hardness.", "The dipolar part is summed over the spin density of the run without spin–orbit coupling. It leaves out each atom's field on itself, taking an atom to be all the points that lie nearest to it.", "In its projected form, r²SCAN sees the spin density only along the direction that is being tested, so a tilt of the spins away from that direction has no exchange field.", "The finest k-mesh has 7,776 points. The directions' energies are summed on it by tetrahedra, which have no smearing but converge more slowly with the k-mesh. The density, the spin and orbital moments and the elements' shares have a Gaussian smearing of 0.1 eV. The PAW data and the cutoff, of 561 eV, are the defaults of the DFT code."]}, "run_times": {"this_property": ["r²SCAN single point (12 atoms, 288 k-points, spin-polarised): 36 s on 4 vCPUs (Intel Xeon).", "NumPy and SciPy, dipolar sum over the spin density: 6 s on 4 vCPUs (Intel Xeon).", "r²SCAN single point with force-theorem magnetic anisotropy, continued from the converged state, 2 runs (12 atoms, 288 k-points, spin-polarised): 5.5 min (2,304-point k-mesh for the non-self-consistent bands) and 14 min (7,776-point k-mesh for the non-self-consistent bands) on 4 vCPUs (Intel Xeon).", "Together these used 83 vCPU-minutes."]}}